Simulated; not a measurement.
{"formula": "Ce3ZnAlS7", "space_group": "P6_3", "property": "band gap and magnetic moments under pressure", "method": {"name": "r²SCAN, from cells of slightly less and more volume with the shape and atoms relaxed, at 0 K", "program": "dft", "known_error": "In our tests of r²SCAN on nine mostly stiff crystals without moments, the gap's dE/d ln V was on average 1.0 eV from the measured one and its dE/dP 7 meV per GPa, though a soft crystal's error per GPa can be many times that, and those tests say nothing of a magnet's slopes."}, "notes": ["The remaining notes are on the crystal's structure and ground state.", "r²SCAN leaves the 4f electron of trivalent Ce at the Fermi level, which can make an insulator a metal. A partly filled 4f shell has several states in r²SCAN, and a calculation can end in one that is up to 0.1 eV per atom above the lowest.", "r²SCAN can choose the wrong magnetic order, or give one to a crystal that really has none."], "caution": "Some of these results are doubtful; see the notes after them.", "values": {"gap_slope_with_pressure_meV_per_GPa": null, "gap_slope_with_log_volume_eV": null, "least_direct_gap_slope_with_log_volume_eV": 1.88, "log_moment_slope_with_log_volume": 0.12, "hydrostatic_bulk_modulus_GPa": 54.1}, "structure": {"cell": {"a": 10.173, "c": 6.102}, "sites": [["Ce", "6c", 0.1392, 0.3757, 0], ["Zn", "2a", 0, 0, 0.0753], ["Al", "2b", "1/3", "2/3", 0.4187], ["S", "2b", "1/3", "2/3", 0.7839], ["S", "6c", 0.0957, 0.2506, 0.5396], ["S", "6c", 0.1018, 0.5816, 0.2702]], "relaxed_in": "r²SCAN", "starting_structure": "a calculated one from the Materials Project"}, "ground_state": {"method": "r²SCAN", "program": "dft", "energy_above_hull_meV_per_atom": 17, "band_gap_eV": 0.88, "magnetic_order": "ferromagnetic", "kind_of_order_is_decided_in_this_method": false}, "notes_on_the_results": {"notes": ["With 2% less and more volume (steps of 0.02 in ln V), and the shape and atoms relaxed, in the same magnetic order, the pressure changes by +1.19 and −0.98 GPa, which is a bulk modulus of 54.1 GPa. Each 1% of volume changes a by 0.17% and c by 0.66%.", "The r²SCAN gap changes by −40 meV when squeezed and by +19 meV when stretched. Those make no single slope, as the bottom of the conduction bands moves to another k-point when stretched. The squeezed side alone gives a dE/d ln V of 2.01 eV and the stretched side 0.96, and neither counts as a result.", "The least direct gap changes by −40 meV when squeezed and by +35 meV when stretched, so its dE/d ln V is 1.88 eV and its dE/dP is −34.8 meV per GPa.", "The integral of the spin density's size, which is 0.28 μB per atom, changes by −0.20% when squeezed and by +0.26% when stretched, so d ln m/d ln V is 0.12. The net moment doesn't change.", "The remaining notes are on the crystal's structure and ground state.", "The crystal's relaxation moved far from the starting structure.", "The magnetic order is undecided, since the lowest states are too close to rank with confidence.", "Beside the open 4f shell of trivalent Ce, the gap in r²SCAN usually opens at the 4f levels, and one of this size was typically a third of HSE06's in our tests."]}, "run_times": {"this_property": ["r²SCAN relaxation in a fixed cell, with its SCF unconverged, 7 runs (24 atoms, 96 k-points, spin-polarised): 4.2 to 5.4 min each on 16 vCPUs (AMD EPYC), summing to 33 min.", "r²SCAN relaxation in a fixed cell, 7 runs (24 atoms, 96 k-points, spin-polarised): from 23 min (3 steps) to 37 min (7 steps) on 16 vCPUs (AMD EPYC), summing to 3.3 h.", "r²SCAN single point with band energies, 3 runs (24 atoms, 96 k-points, spin-polarised): from 10 min (bands at 33 k-points) to 14 min (bands at 34 k-points) on 16 vCPUs (AMD EPYC), summing to 37 min.", "Together these used 72 vCPU-hours."]}}